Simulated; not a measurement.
{"formula": "Cu5Mn2(PO4)4(OH)2", "space_group": "P-1", "property": "refractive index and optical absorption", "method": {"name": "r²SCAN+U by independent particles, moved to HSE06's gap, without excitons, local fields, phonons or spin–orbit coupling", "program": "dft", "known_error": "We have no test on magnets, and in our tests on 54 other crystals with direct gaps over 1.2 eV, it missed the refractive index measured below the gap by 3% on average."}, "notes": ["The onsets share the error of HSE06's gap. In our tests on 44 magnetic insulators of 3d metals, HSE06 missed the measured gap, mostly an edge of absorption, by 0.7 eV on average, and was usually too wide.", "The remaining notes are on the crystal's structure and ground state.", "r²SCAN binds monovalent Cu in oxides too weakly against divalent Cu and the metal, by about 0.1 eV for each Cu atom in our test against measurement. So it makes Cu₂O unstable against CuO and Cu, though the real one is stable.", "r²SCAN+U can choose the wrong magnetic order, or give one to a crystal that really has none."], "caution": "Some of these results are doubtful; see the notes after them.", "structure": {"cell": {"a": 5.372, "b": 7.555, "c": 8.82, "alpha": 108.29, "beta": 95.74, "gamma": 101.56}, "sites": [["Cu", "1a", 0, 0, 0], ["Cu", "2i", 0.2421, 0.4735, 0.3886], ["Cu", "2i", 0.269, 0.1052, 0.4974], ["Mn", "2i", 0.4511, 0.7118, 0.0234], ["H", "2i", 0.3448, 0.4366, 0.662], ["P", "2i", 0.0027, 0.7139, 0.2004], ["P", "2i", 0.3371, 0.8417, 0.7341], ["O", "2i", 0.003, 0.1313, 0.6368], ["O", "2i", 0.0931, 0.6912, 0.6324], ["O", "2i", 0.1153, 0.809, 0.0808], ["O", "2i", 0.181, 0.5864, 0.2222], ["O", "2i", 0.2774, 0.4042, 0.8721], ["O", "2i", 0.2732, 0.0018, 0.8748], ["O", "2i", 0.3947, 0.3792, 0.5577], ["O", "2i", 0.4742, 0.2529, 0.1962], ["O", "2i", 0.4685, 0.9499, 0.6299]], "relaxed_in": "r²SCAN+U (U = 1.7 eV on Mn)", "starting_structure": "a measured one from the Crystallography Open Database"}, "values": {"refractive_index_at_long_wavelengths": 1.82, "electronic_permittivity": 3.33, "refractive_index_at_589_nm": 1.88, "refractive_index_at_589_nm_by_polarisation": {"at 49° from c": 1.81, "at 26° from a": 1.87, "at 44° from c": 1.95}, "birefringence_at_long_wavelengths": 0.112, "birefringence_at_589_nm": 0.142, "abbe_number": 17, "onset_of_direct_absorption_at_1_per_μm_eV": 3.39, "onset_above_band_gap_eV": 0.0, "onset_of_direct_absorption_at_10_per_μm_eV": 3.5, "direct_absorption_at_589_nm_per_μm": 0, "efficiency_of_an_ideal_solar_cell_0.5_μm_thick_by_direct_absorption_percent": 1.7}, "ground_state": {"method": "r²SCAN+U", "program": "dft", "energy_above_hull_meV_per_atom": 2, "magnetic_order": "antiferromagnetic"}, "notes_on_the_results": {"notes": ["Every transition is moved up by 2.01 eV, which makes the least direct gap 3.39 eV, as in HSE06. That is also its band gap.", "The transition across r²SCAN+U's least direct gap is forbidden or nearly so: its Kane energy 2|p|²/m is under 0.01 eV. No transition at that point up to 3.0 eV higher has a mean Kane energy of 1 eV.", "The polarisations' onsets lie close together: their spread, from where one reaches 1 per μm to where all do, is 0.06 eV.", "Up to 10 eV, the mean ε₂, smoothed, has peaks of 1.9 at 3.8 eV and 0.91 at 6.1 eV.", "The shift exceeds the gap that it corrects, so the strength of the absorption near the edge is uncertain. Where that absorption is strong, the index is uncertain too, even at long wavelengths. In a magnet one shift for all transitions is crude, and those within an ion's own shell, which colour many such crystals, are missing. Its magnetic order, with its orbitals, has less symmetry than the given structure, and so adds to any difference between polarisations. Domains, or warmth, would average that part out.", "The remaining notes are on the crystal's structure and ground state.", "In its magnetic order, a distortion shifts atoms by up to 0.02 Å, which is averaged out in the structure that is given.", "The crystal has moments on Cu, which has no U, and in our tests on such compounds the gap in r²SCAN+U was typically a third of HSE06's."]}, "run_times": {"this_property": ["HSE06 single point with band energies (62 atoms, 12 k-points, bands at 9 k-points, spin-polarised): 5.7 min on 32 vCPUs (AMD EPYC).", "r²SCAN+U single point with independent-particle optics, 2 runs (62 atoms, 75 k-points, spin-polarised): 17 min (1 k-point for the optics, 95 empty bands) and 1.9 h (175 empty bands) on 16 vCPUs (AMD EPYC).", "Together these used 38 vCPU-hours."]}}